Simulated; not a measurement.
{"formula": "La3Ir2Zn3", "space_group": "Cmcm", "property": "electric field gradients and quadrupole couplings", "method": {"name": "r²SCAN", "program": "dft", "known_error": "These runs use's own PAW data, which differ from the ground state's."}, "notes": ["The gradients are for atoms at rest. Vzz is the tensor's principal value of largest size. A coupling is the size of eQVzz/h, for the isotope's tabulated quadrupole moment Q (Stone, IAEA, INDC(NDS)-0833, 2021). A site's number counts its element's sites in the structure's order.", "Spin–orbit coupling is left out, which can move the gradients at and beside Ir. In our tests it moved some heavy elements' by next to nothing, and Bi's in Bi₂Se₃ by over half."], "caution": "Some of these results are doubtful; see the notes after them.", "values": {"sites": {"La1": {"Vzz_1e21_V_per_m2": 6.75, "asymmetry": 0.07, "isotope": "139La", "quadrupole_coupling_size_MHz": 33.6, "highest_NQR_line_MHz": 7.2}, "La2": {"Vzz_1e21_V_per_m2": 9.5, "asymmetry": 0.47, "isotope": "139La", "quadrupole_coupling_size_MHz": 47.3, "highest_NQR_line_MHz": 9.91}, "Ir": {"Vzz_1e21_V_per_m2": -21.4, "asymmetry": 0.71, "Vzz_axis": "towards a neighbouring Zn", "isotope": "191Ir", "quadrupole_coupling_size_MHz": 421, "highest_NQR_line_MHz": 228}, "Zn1": {"Vzz_1e21_V_per_m2": -7.0, "asymmetry": 0.67, "isotope": "67Zn", "quadrupole_coupling_size_MHz": 20.6, "highest_NQR_line_MHz": 5.76}, "Zn2": {"Vzz_1e21_V_per_m2": 3.05, "asymmetry": 0.24, "isotope": "67Zn", "quadrupole_coupling_size_MHz": 9.01, "highest_NQR_line_MHz": 2.67}}}, "structure": {"cell": {"a": 4.126, "b": 10.692, "c": 16.467}, "sites": [["La", "4c", 0, 0.1621, 0.25], ["La", "8f", 0, 0.4371, 0.1028], ["Ir", "8f", 0, 0.2695, 0.6167], ["Zn", "4c", 0, 0.8662, 0.25], ["Zn", "8f", 0, 0.161, 0.0327]], "relaxed_in": "r²SCAN", "starting_structure": "a calculated one from the Alexandria database"}, "ground_state": {"method": "r²SCAN", "program": "dft", "energy_above_hull_meV_per_atom": 25, "magnetic_order": "none"}, "notes_on_the_results": {"notes": ["By Löwdin's projections in the DFT code, Ir's d orbitals hold 8.32 electrons, and dxy + dx²−y² − (dxz + dyz)/2 − dz² is +0.01, with z along the axis of Vzz. These counts move charge from anions to cations, so they compare only between sites with like neighbours, and to about 0.03 electron. A positive imbalance makes Vzz more positive, but uneven p orbitals, which aren't counted, often outweigh it.", "The gradient at Ir is less sure than the known error says.", "At La1, La2, Zn1 and Zn2, a coarser mesh of k-points may change the gradient by up to a quarter, or by 0.04 × 10²¹ V/m² where it is small."]}, "run_times": {"this_property": ["r²SCAN single point with electric field gradients (16 atoms, 576 k-points): 5.7 min on 4 vCPUs (Intel Xeon).", "r²SCAN single point with electric field gradients on a coarser k-mesh as a check (16 atoms, 288 k-points): 2.5 min on 4 vCPUs (Intel Xeon).", "r²SCAN single point (16 atoms, 288 k-points): 22 s on 16 vCPUs (AMD EPYC).", "Together these used 38 vCPU-minutes."]}}